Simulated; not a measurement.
{"formula": "Hf6MoIn5", "space_group": "Cmmm", "property": "orbital make-up of the electronic states", "method": {"name": "r²SCAN, with Löwdin's projections of the states", "program": "our DFT code", "known_error": "In our tests on 61 crystals, our DFT code and VASP agreed within 0.05 eV on a centre and 1 point on a share nine times in ten, but another choice of orbitals often changes a share by 10 to 60% of itself, and typically moves a centre by 0.1 eV, or by 0.3 for an early metal's d and 0.7 for a metal's p."}, "notes": ["Our DFT code projects the states on free atoms' orbitals, made orthogonal by Löwdin's method, and our own script averages over energy, so counts and shares are approximate.", "A shell's centre is the mean energy of the middle 80% of its filled states, over all its element's atoms, and its marks are the means around their 10% and 90% points. Its count includes its share of the bonds, so a formally empty shell has one too.", "Energies are from the Fermi level, and states are counted down to −17 eV. A shell may have gaps between its marks, so its centre is a mean and needn't be a level. Weight in a distant band can pull a mark far out, and the centre too.", "Densities of states are of both spins, and are converged to about 5%, except beside narrow peaks and in dips. Those at the Fermi level are averaged over about 0.1 eV, so beside a steep edge they take in its tail.", "The rest of the states lies in shells that aren't named, such as most elements' outer s, or in no orbital, as between the atoms. Most metals' empty p shells aren't projected on, so their neighbours' counts and shares take in part of that weight.", "These states are calculated without spin–orbit coupling, which would split Hf 5d and In 5p."], "structure": {"cell": {"a": 4.397, "b": 13.433, "c": 8.475}, "sites": [["Hf", "4k", 0, 0, 0.2297], ["Hf", "8n", 0, 0.3365, 0.2395], ["Mo", "2b", 0.5, 0, 0], ["In", "2c", 0.5, 0, 0.5], ["In", "4i", 0, 0.1633, 0], ["In", "4j", 0, 0.1663, 0.5]], "relaxed_in": "r²SCAN", "starting_structure": "a calculated one from the Alexandria database"}, "values": {"filled_shells": {"Hf 5d": {"electrons_per_atom": 3.1, "centre_eV": -1.84, "lower_mark_eV": -5.1, "upper_mark_eV": -0.3}, "Mo 4d": {"electrons_per_atom": 5.3, "centre_eV": -1.68, "lower_mark_eV": -3.5, "upper_mark_eV": -0.6}, "In 5s": {"electrons_per_atom": 1.0, "centre_eV": -6.37, "lower_mark_eV": -8.6, "upper_mark_eV": -3.1}, "In 5p": {"electrons_per_atom": 2.3, "centre_eV": -2.98, "lower_mark_eV": -6.7, "upper_mark_eV": -0.8}}, "states_at_the_fermi_level_per_eV_per_atom": 0.61, "mean_states_per_eV_per_atom_in_ranges_from_the_fermi_level": {"−1.5 to 0 eV": 0.8, "−0.3 to 0 eV": 0.6, "0 to 0.3 eV": 0.66, "0 to 1.5 eV": 0.52}, "shares_at_the_fermi_level_percent": {"Hf 5d": 69, "In 5p": 15, "Mo 4d": 10, "In 5s": 1, "the rest": 6}, "states_at_the_fermi_level_per_eV_per_atom_of_its_element": {"Hf 5d": 0.84, "Mo 4d": 0.71, "In 5s": 0.012, "In 5p": 0.21}}, "ground_state": {"method": "r²SCAN", "program": "our DFT code", "energy_above_hull_meV_per_atom": 53, "magnetic_order": "none"}, "notes_on_the_results": {"notes": ["Within 1.5 eV of the Fermi level the density of states, per eV and atom and averaged over about 0.1 eV, is highest (0.99) at −0.50 eV. It stays above half of that from −2.98 to +0.38 eV, which reaches beyond those 1.5 eV. Within 1.5 eV of the Fermi level it is lowest (0.41) at +0.75 eV."]}, "run_times": {"this_property": ["Our DFT code, r²SCAN single point with density of states (12 atoms, 405 k-points, 2,048-point k-mesh for the density of states): 65 s on 16 vCPUs (AMD EPYC)."]}}